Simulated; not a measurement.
{"material": "A free film of monoclinic (P2₁/c) ZrO2 with (-111) faces, 5 layers of cations thick, at its crystal's own lattice, with 4 × (O added as a peroxide) on each face of the cell", "series": ["A free film of monoclinic (P2₁/c) ZrO2 with (-111) faces, 5 layers of cations thick, at its crystal's own lattice, with both faces ended alike. What changes is the ending.", "A free film of a compound in the phase monoclinic (P2₁/c) with (-111) faces, 5 layers of cations thick, at its crystal's own lattice, with 4 × (O added as a peroxide) on each face of the cell. What changes is the compound.", "A free film of monoclinic (P2₁/c) ZrO2 with (-111) faces, 5 layers of cations thick, at its crystal's own lattice, with n × (O added as a peroxide) on each face of the cell. What changes is the number n.", "A free film of ZrO2 with faces that come from the fluorite cube's {111}, 5 layers of cations thick, at its crystal's own lattice, with 4 × (O added as a peroxide) on each face of the cell. What changes is the phase and its face."], "method": "Plane-wave PAW DFT in VASP 6.6.1, with static nuclei and a 600 eV cutoff, on a neutral periodic film of Zr20O48 with 14 Å of vacuum and a dipole correction. It was cut from the crystal's r²SCAN+rVV10 structure (indexed on a cell of 5.130, 5.234 and 5.291 Å at 90.0°, 99.1° and 90.0°), with a face of 6.760 × 7.328 Å at 63.6°. Energies are on a 1×2 k-mesh that is shifted off Γ. Levels are on a 2×2 one with Γ, which can miss a band's edge, and so are HSE06's energies, as differences from r²SCAN+rVV10's. One-shot HSE06 is HSE06's energy and levels on r²SCAN+rVV10's orbitals, without self-consistency. There is no vibrational energy, substrate or electrode. The learned potential PET-MAD, with an electrostatic term of ours, relaxed 465 arrangements of a face on 1 cut of the crystal, with the inside held, and then 48 whole films. With its steps, r²SCAN+rVV10 relaxed 5 structures, and this is the lowest that keeps the phase. The others ended +0.09, +0.14, +0.14 and +0.24 eV from it. No larger cell was searched, and no other phase unless the film fell into it. Every atom was free, with no symmetry. The other functionals' values are single points on that structure and on its crystal's. By our own marks, a film keeps its phase if at most a twentieth of its middle layers' bonds break, as few are new, and as vectors they lie within 0.42 Å of the crystal's on average. A bond that moves by over 1.2 Å counts as broken.", "known_errors": ["We have no measured energy for this sort of ending.", "The crystals' ionisation energies in HSE06, one-shot or self-consistent, against 9 from photoemission on oxides and GaN: 7% off on average (our mark is 10%), and 3 are too large in size; the changes between them are 71% off (mark 50%), and 24 of 27 go the right way. This missed our marks.", "A search with twice the effort, from another seed, found a lower form, by over 0.02 J/m², in 3 of 34 films with an ending or moved ions that keep their phase. The largest gain was 0.09 J/m², or 8% of their mean surface energy.", "The records give the forms so found, but a film with no such start may have missed as much.", "In PBEsol, Quantum ESPRESSO's energies for each area differ from VASP's by 1.1% on average, in 82 of our bare films.", "On average over the 319 of our bare ZrO2 films that had both, one-shot HSE06 differs from self-consistent HSE06 by 0.2% in the energy for each area, +0.05 eV (+0.6%) in the ionisation energy and +0.12 eV (+2.4%) in the gap."], "thickness_at_the_crystal's_density_nm": 1.58, "r²SCAN+rVV10_phase": "Of the 50 bonds that its middle has as cut, it has broken 0, and it has made 0 new. As vectors they lie 0.03 Å from the crystal's. The coordination there is 6.8. So it keeps its phase.", "energies": {"about": "The film's energy over that of its crystal and the gases, for the area of its two faces, so it's their mean. The cell takes up 4 O2, as free molecules at 0 K.", "surface_energy_J_per_m2": {"r²SCAN+rVV10": 2.147, "r²SCAN": 2.086, "PBEsol": 1.753, "LDA": 1.52, "one-shot HSE06": 2.175, "spread_as_percent_of_the_main_value": 31}, "the_compound's_usual_phase": "monoclinic (P2₁/c)", "the_film's_energy_over_that_phase's_crystal_and_the_gases_meV_per_cation": {"r²SCAN+rVV10": 594.7, "r²SCAN": 577.8, "PBEsol": 485.6, "LDA": 421.2, "one-shot HSE06": 602.6}, "coverage": "9.01 × (O added as a peroxide) per nm²", "energy_of_the_change_from_the_bare_film_eV": {"for": "each (O added as a peroxide)", "r²SCAN+rVV10": 0.543, "r²SCAN": 0.655, "PBEsol": 0.465, "LDA": 0.157, "one-shot HSE06": 0.784, "methods_agree_on_the_sign": "yes"}}, "r²SCAN+rVV10_stress": {"about": "The film's stress beyond its crystal's, as the mean of its two faces. It's positive where a face would shrink, and x is along the cell's first axis.", "surface_stress_N_per_m": {"xx": -1.29, "yy": -2.22, "xy": 0.13}}, "levels_eV": {"the_top's_vacuum_over_the_bottom's": {"r²SCAN+rVV10": 0.0, "r²SCAN": 0.0, "PBEsol": 0.0, "LDA": 0.0}, "about_the_edges": "Against the vacuum beside each face. The film's own edges are its last filled and first empty levels, wherever in the film they lie. The crystal's edges are those of the bulk, placed by the mean potential at the middle layers' cations, so they leave out surface states and confinement.", "the_film's_own_edges": {"r²SCAN+rVV10": {"top": {"ionisation_energy": 7.4, "electron_affinity": 4.61}, "bottom": {"ionisation_energy": 7.39, "electron_affinity": 4.6}, "gap": 2.79}, "one-shot HSE06": {"top": {"ionisation_energy": 8.29, "electron_affinity": 4.14}, "bottom": {"ionisation_energy": 8.29, "electron_affinity": 4.13}, "gap": 4.15}}, "the_crystal's_edges": {"r²SCAN+rVV10": {"top": {"ionisation_energy": 8.81, "electron_affinity": 4.67}, "bottom": {"ionisation_energy": 8.81, "electron_affinity": 4.66}, "gap": 4.15}, "one-shot HSE06": {"top": {"ionisation_energy": 9.54, "electron_affinity": 4.23}, "bottom": {"ionisation_energy": 9.54, "electron_affinity": 4.23}, "gap": 5.31}}, "change_in_the_crystal's_ionisation_energy_from_the_bare_film_as_the_faces'_mean": {"r²SCAN+rVV10": 1.65, "one-shot HSE06": 1.65, "methods_agree_on_the_sign": "yes"}}, "r²SCAN+rVV10_structure": {"about": "Coordinations are Hoppe's effective ones, with their weighted bond lengths. An anion's charge is Bader's, with its hydrogens'. A face's anions are those down to 1.2 Å under its outer layer of cations.", "space_group_within_0.05_A": "P-1", "its_cut_leaves_two_like_faces": true, "the_crystal": {"coordination": 6.7, "bond_A": 2.143, "bader_charge_e": 2.68, "anions": ["4 O on 3 cations at 2.10 Å, -1.31 e", "4 O on 4 cations at 2.21 Å, -1.36 e"]}, "layers_of_cations_from_the_top": {"coordination": [7.5, 6.8, 6.8, 6.8, 7.5], "bond_A": [2.154, 2.145, 2.146, 2.145, 2.154], "bader_charge_e": [2.63, 2.67, 2.68, 2.67, 2.63]}, "spacings_between_them_A": [3.179, 3.154, 3.154, 3.18], "their_changes_from_the_crystal's_percent": [0.6, -0.2, -0.2, 0.6], "each_face's_anions_and_any_foreign_ones_inside": {"top": ["1 O on 3 cations at 2.08 Å, -1.29 e", "2 O on 4 cations at 2.22 Å, -1.35 e", "2 O of a peroxide on 1 cation at 2.01 Å, -0.50 e", "2 O of a peroxide on 2 cations at 2.17 Å, -0.65 e", "4 O of a peroxide on 3 cations at 2.23 Å, -0.74 e"], "bottom": ["1 O on 3 cations at 2.08 Å, -1.29 e", "2 O on 4 cations at 2.22 Å, -1.35 e", "2 O of a peroxide on 1 cation at 2.01 Å, -0.50 e", "2 O of a peroxide on 2 cations at 2.17 Å, -0.65 e", "4 O of a peroxide on 3 cations at 2.23 Å, -0.74 e"]}, "cell_A": [[6.76, 0.0, 0.0], [3.255, 6.566, 0.0], [0.0, 0.0, 31.0]], "fractional_positions": {"O": "0.6860 0.1925 0.7744; 0.0399 0.5160 0.7633; 0.5463 0.9189 0.7491; 0.7605 0.3035 0.7449; 0.1532 0.3481 0.7331; 0.1159 0.9345 0.7274; 0.7084 0.9016 0.7157; 0.3735 0.5496 0.7120; 0.7922 0.5527 0.6830; 0.0977 0.8983 0.6806; 0.3300 0.0896 0.6755; 0.6962 0.2140 0.6643; 0.1007 0.5820 0.6414; 0.4538 0.7276 0.6295; 0.9997 0.2552 0.6220; 0.6906 0.9020 0.6117; 0.4118 0.2726 0.5916; 0.0971 0.9203 0.5814; 0.6519 0.4470 0.5736; 0.0042 0.5816 0.5609; 0.4047 0.9580 0.5405; 0.7566 0.0905 0.5282; 0.3129 0.6161 0.5210; 0.9986 0.2648 0.5095; 0.7190 0.6353 0.4905; 0.4046 0.2839 0.4791; 0.9608 0.8095 0.4718; 0.3127 0.9420 0.4595; 0.7133 0.3184 0.4391; 0.0655 0.4530 0.4264; 0.6203 0.9796 0.4187; 0.3056 0.6273 0.4085; 0.0267 0.9979 0.3883; 0.7176 0.6447 0.3781; 0.2635 0.1723 0.3706; 0.6166 0.3178 0.3586; 0.0209 0.6859 0.3357; 0.3871 0.8103 0.3246; 0.6194 0.0015 0.3195; 0.9248 0.3472 0.3170; 0.3433 0.3503 0.2880; 0.0086 0.9984 0.2843; 0.6011 0.9654 0.2726; 0.5638 0.5518 0.2669; 0.9565 0.5965 0.2551; 0.1708 0.9810 0.2509; 0.6771 0.3838 0.2367; 0.0307 0.7079 0.2256", "Zr": "0.5117 0.2270 0.7204; 0.0345 0.6576 0.7067; 0.4587 0.7755 0.6982; 0.9748 0.2284 0.6920; 0.8107 0.5885 0.6119; 0.3311 0.0410 0.6050; 0.7666 0.1380 0.5996; 0.2935 0.5854 0.5906; 0.1164 0.9522 0.5110; 0.6411 0.3993 0.5031; 0.0766 0.5008 0.4969; 0.6009 0.9479 0.4890; 0.4239 0.3144 0.4094; 0.9508 0.7619 0.4004; 0.3864 0.8588 0.3951; 0.9067 0.3114 0.3881; 0.7423 0.6714 0.3080; 0.2581 0.1242 0.3019; 0.6823 0.2423 0.2934; 0.2052 0.6729 0.2795"}}, "notes_on_the_results": {"doubts": ["A triplet of the film was tried, and didn't converge."]}, "run_times": ["a crystal's r²SCAN+rVV10 relaxation in VASP, with steps from PET-MAD (12 atoms): 274 s on 16 vCPUs (AMD EPYC).", "a search of the faces with the learned potential PET-MAD, 5 runs (60 to 68 atoms): 151 to 247 s each on 16 vCPUs (AMD EPYC, Intel Xeon).", "a film's r²SCAN+rVV10 relaxation in VASP, with steps from PET-MAD, 6 runs (60 to 68 atoms): 602 to 1,129 s each on 16 vCPUs (AMD EPYC, Intel Xeon).", "relaxations with the learned potential PET-MAD, 2 runs (60 to 68 atoms): 33 to 57 s each on 8 vCPUs (AMD EPYC, Intel Xeon).", "a film's single points in VASP, in r²SCAN+rVV10, r²SCAN, PBEsol and the LDA, with Bader's charges by critic2, 2 runs (60 to 68 atoms): 1,135 to 1,435 s each on 16 vCPUs (AMD EPYC).", "a film's single point in VASP, as a triplet, with no result: 13,778 s on 16 vCPUs (AMD EPYC).", "a film's one-shot HSE06 single point in VASP, after one in r²SCAN+rVV10 (68 atoms): 1,024 s on 32 vCPUs (AMD EPYC).", "a crystal's single points in VASP, in r²SCAN+rVV10, r²SCAN, PBEsol and the LDA, with Bader's charges by critic2 (12 atoms): 253 s on 8 vCPUs (AMD EPYC).", "a crystal's one-shot HSE06 single point in VASP, after one in r²SCAN+rVV10, 2 runs (12 atoms): 197 to 276 s each on 8 vCPUs (AMD EPYC).", "a crystal's single points in VASP, in r²SCAN+rVV10, r²SCAN, PBEsol and the LDA, with Bader's charges by critic2 (12 atoms): 179 s on 16 vCPUs (AMD EPYC).", "a film's one-shot HSE06 single point in VASP, after one in r²SCAN+rVV10 (60 atoms): 1,290 s on 16 vCPUs (AMD EPYC).", "a molecule's r²SCAN+rVV10 relaxation in VASP, with steps from PET-MAD, and its single points in the other functionals (2 atoms): 832 s on 16 vCPUs (AMD EPYC)."]}